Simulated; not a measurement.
{"formula": "ZrIr4Ga3", "space_group": "P4/mmm", "property": "Bader charges", "method": {"name": "r²SCAN, with Bader's analysis of the density", "program": "our DFT code", "known_error": "In our tests on over 100 crystals, our DFT code's and VASP's mean charges of an element differed by 0.01 e in the median, and by about 0.3 e at most, in perchlorates, where our DFT code's match a calculation with all the electrons."}, "notes": ["Sites are numbered by element in the order of the structure's list, and are given only where an element's atoms differ by 0.05 e or more.", "A Bader charge is not an oxidation state: in a salt it's usually smaller, and in an alloy it also counts how the atoms share the space.", "Our own script averages the atoms' charges, and gives any maximum of the density on a bond between two like atoms of a non-metal or metalloid to those atoms.", "Electrons between the atoms, as in an electride, count as an atom's unless the density has a maximum there.", "The values leave out spin–orbit coupling."], "structure": {"cell": {"a": 4.161, "c": 6.848}, "sites": [["Zr", "1a", 0, 0, 0], ["Ir", "4i", 0, 0.5, 0.2685], ["Ga", "1b", 0, 0, 0.5], ["Ga", "1c", 0.5, 0.5, 0], ["Ga", "1d", 0.5, 0.5, 0.5]], "relaxed_in": "r²SCAN", "starting_structure": "a calculated one from the Alexandria database"}, "values": {"mean_charges_e": {"Zr": 1.82, "Ir": -1.01, "Ga": 0.74}, "charges_of_unlike_sites_e": {"Ga1": 0.86, "Ga2": 0.53, "Ga3": 0.84}, "mean_basin_volumes_Å3": {"Zr": 11.5, "Ir": 18.8, "Ga": 10.6}}, "ground_state": {"method": "r²SCAN", "program": "our DFT code", "energy_above_hull_meV_per_atom": 43, "magnetic_order": "none"}, "run_times": {"this_property": ["Our DFT code, r²SCAN single point with Bader charges (8 atoms, 720 k-points): 25 s on 4 vCPUs (AMD EPYC)."]}}